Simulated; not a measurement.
{"property": "core-level binding energies and their shifts (XPS)", "surface": "bare hexagonal La₂O₃(0001)", "species": "The face's own top atoms, with nothing added.", "structure_from": "r²SCAN+rVV10 in our DFT code relaxed it.", "series": ["Core levels of bare oxides, changing the oxide", "Core levels of hexagonal La₂O₃(0001), changing how the surface is ended"], "slab": "The slab was cut from the bulk crystal, with 2 layers of five planes, of which the lowest is held. Its back is bare and relaxed. Here its cell has 54 O and 36 La in all, on 1.20 nm².", "definition": "A binding energy is the energy that takes one electron out of that atom's core shell, with the other electrons relaxed and the nuclei held, as in the main line of an X-ray photoelectron spectrum (XPS). It counts from the clean face's vacuum level, with the substrate's own lines held where they are on the clean face, as spectra are aligned in practice. A measured spectrum counts from the sample's Fermi level, and so lies several eV lower, so it's the distances between the lines here, the substrate's included, that compare with one. A shift is this line less the other, so that a positive one is a higher binding energy. Its initial-state part is the change in the depth of the shell's Kohn–Sham level without a hole, and its final-state part is the rest, which is negative where the hole is better screened. Satellites, multiplets and vibrations are left out.", "method": "Plane-wave PAW DFT in VASP 6.6.1, in r²SCAN, HSE06 and PBEsol, all on that one structure, with a cutoff of 450 eV, real-space projectors, Gaussian smearing of 0.05 eV, the Γ point, and the Coulomb kernel cut off across the vacuum. The PAW files are O and La. Each energy is the difference of two self-consistent total energies, with and without the hole (ΔSCF). The hole is spherical and has no spin, and the rest of the core is frozen. The runs have no spin. The electron leaves the slab. Our own classical correction turns the thin slab, with a hole in every cell, into a thick solid with one hole. It treats the hole as a charge in a layered dielectric (after Komsa and Pasquarello, Phys. Rev. Lett. 110, 095505, 2013), whose permittivity is the slab's own answer to a field in r²SCAN. With a hole the bands' fillings are held, with few or no empty bands, so VASP's warnings of too few bands and of their order are expected. The energy is minimised until a step gains under 3 meV, or for at most 16 steps (twice, if those still gain over 30), in PBEsol from the ground state's orbitals, and then in each other functional from the last one's. That aims at the state which grows out of the ground state, though where the hole pulls an empty level down, electrons can drift into it. Charges are Bader's, from critic2, and count the hole's own. They're only a rough guide to a shift, since a hole makes its atom's basin swell, and the border between two atoms of one element moves easily. A bond here is a distance within about 0.4 Å of the sum of two covalent radii.", "scale": "The calculation gives only differences, so each functional is made to match one measured line of each element, which no shift depends on: O 1s at 539.9 eV in H2O gas (as given by Ozaki et al., 2016).", "known_errors": "Our lab check was on OH, water and small molecules on oxides, half of them on TiO₂. r²SCAN missed 14 measured shifts between two lines of one element in one sample by 0.30 eV on average, or 11% of their mean size (HSE06 by 0.31 eV and PBEsol by 0.29 eV), and by 1.1 at most, and had the right sign in 14 of the 14 of 0.2 eV or more. It missed 4 distances between lines of unlike elements by 0.34 eV on average, or 0.16% (HSE06 by 0.26 eV and PBEsol by 0.53 eV), and by 0.5 at most. That met our own marks. It had no case like this one, with such a species on this sort of substrate, so these values' errors may be larger. On the molecules by which we chose the PAW files, r²SCAN's shifts differed on average from those of all-electron PySCF, whose whole core relaxes, by 0.03 eV for O (2%; 8 molecules; 0.05 eV in the final-state part alone). In tests on a few insulators and semiconductors, a line moved by 0.03 eV on average and 0.16 at most with the holes twice as far apart, at the same coverage (21 holes, in PBEsol); by 0.03 eV on average and 0.10 at most with a thicker slab (9 holes, in PBEsol); by 0.01 eV on average and 0.08 at most with a finer k-mesh (15 holes, in PBEsol); by 0.03 eV on average and 0.13 at most with a cutoff of 600 eV and exact projectors (9 holes, in r²SCAN). Between our thin slabs of one compound, the distance of the substrate's own lines from each other varies by up to about 0.4 eV (0.7 in SrTiO₃). A line also depends on its structure: bonds 0.02 Å shorter moved one molecule's Hf 4f by 0.22 eV.", "not_calculated": "La's line, which charge transfer splits in two.", "substrate": {"about": "Its own lines are of a hole on one atom near the clean slab's middle, which is only 5 Å under its outermost atoms, moved by their initial-state shifts to the mean of that element's atoms there.", "doubt": "The energy of the hole in O was slow to settle, so such a line, and the shifts from it, are less sure.", "binding_energy_eV": {"O 1s": {"r²SCAN": 533.14, "HSE06": 533.09, "PBEsol": 533.43}}, "electronic_permittivity_in_the_slab's_middle_in_r²SCAN": 4.4}, "lines": [{"line": "O 1s", "atom": "O1", "which_is": "O bonded to 3 La", "atoms_like_it_with_itself": 9, "bond_lengths_ang": {"La": [2.35, 2.35, 2.35]}, "height_over_the_clean_face's_outermost_heavy_atom_ang": 0.0, "doubt": "Its energy was slow to settle, as La₂O₃'s is without a hole too, and so is a little less sure.", "binding_energy_eV": {"r²SCAN": 533.11, "HSE06": 533.07, "PBEsol": 533.37}, "shifts": [{"from": "the substrate's own line", "eV": {"r²SCAN": -0.03, "HSE06": -0.02, "PBEsol": -0.06}, "initial-state_part_in_r²SCAN_eV": -0.15, "final-state_part_in_r²SCAN_eV": 0.12}], "in_r²SCAN": {"bader_charge_without_and_with_the_hole_e": [-1.37, -0.83], "correction_for_the_hole's_images_already_included_eV": 2.74}}, {"line": "O 1s", "atom": "O2", "which_is": "O bonded to 6 La", "atoms_like_it_with_itself": 9, "bond_lengths_ang": {"La": [2.71, 2.71, 2.71, 2.72, 2.72, 2.72]}, "height_over_the_clean_face's_outermost_heavy_atom_ang": -2.1, "doubt": "Its energy was slow to settle, as La₂O₃'s is without a hole too, and so is a little less sure.", "binding_energy_eV": {"r²SCAN": 532.89, "HSE06": 532.84, "PBEsol": 533.18}, "shifts": [{"from": "the substrate's own line", "eV": {"r²SCAN": -0.25, "HSE06": -0.25, "PBEsol": -0.25}, "initial-state_part_in_r²SCAN_eV": -0.08, "final-state_part_in_r²SCAN_eV": -0.17}], "in_r²SCAN": {"bader_charge_without_and_with_the_hole_e": [-1.43, -0.87], "correction_for_the_hole's_images_already_included_eV": 2.59}}], "agreement_of_the_functionals": {"shifts_whose_sign_they_agree_on": 1, "shifts_whose_sign_they_disagree_on": 0, "other_shifts_within_0.1_eV_of_zero_in_one_or_more": 1, "their_mean_span": "0.02 eV, or 16% of the shifts' mean size"}, "structure": {"about": "In Å, with z along the outward normal. The atoms with lines are numbered, and the slab's nearest atoms follow.", "cell_ang": [[11.786, 0.0, 0.0], [-5.893, 10.207, 0.0], [0.0, 0.0, 21.0]], "atoms": ["O1 0.00 0.00 0.00", "O2 0.00 -2.27 -2.10", "La -1.96 -1.13 -0.60", "La 1.96 -1.13 -0.60", "La 0.00 2.27 -0.60", "La -1.96 -3.40 -3.58", "La 1.97 -3.40 -3.58", "La 0.00 0.00 -3.58", "La 0.00 -4.54 -0.60", "O -1.96 1.14 -2.11", "O 1.97 1.14 -2.10", "O -1.96 -3.40 0.00", "O 1.96 -3.40 0.00", "O 0.00 -4.53 -4.24", "O -1.96 -1.13 -4.24", "O 1.97 -1.13 -4.24"]}, "run_times": ["the ground state of a slab in VASP, in PBEsol and then r²SCAN and then HSE06, with its answer to a field (90 atoms): 3,480 s on 16 vCPUs (AMD EPYC).", "a core hole of a slab in VASP, in PBEsol and then r²SCAN and then HSE06, 3 runs (90 atoms): 1,444 to 1,759 s each on 16 vCPUs (AMD EPYC)."]}